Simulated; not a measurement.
{"material": "amorphous SiO₂/largely crystalline HfO₂ with an oxide layer of 75% Li and 25% Sc", "family": "dipole layers between amorphous silica and largely crystalline hafnia", "design": {"dopant": "Li", "codopant": "Sc", "share": 25}, "added_cations_1e14_per_cm2": {"Li": 5.44, "Sc": 1.81}, "method": "Learned potentials made this structure. NEP89 quenched the two films, and PET-MAD relaxed them, and then, with every mass set to 25 u, melted the middle of the stack at 5000 K, held it at 3200 K for 4.5 ps, cooled it to 1400 K in 9 ps and then to 100 K, and relaxed it. r²SCAN at 500 eV (PAW, Γ point, dipole correction) then relaxed it for up to 12 steps, towards 0.12 eV/Å. Atoms tagged 0 stayed where the potentials put them, and those tagged 2 moved as one body. The undoped stacks' and crystalline oxides' values were calculated beforehand in the DFT code, with the same PAW files. A threshold shift is the vacuum step of a blank, which is the same stack with a layer of HfO₂, less this stack's.", "check_against_measurements": "This method missed its check: for six elements, differences between mean shifts were 0.32 V off, where 0.25 was allowed and predicting no change gives 0.44. That supports a large change's direction, and not its size. The other quantities are unchecked. No measured shift was compared for Li. Measured with Sc alone, in other stacks: −0.05 V for a whole film of its oxide, with fixed charge taken out (Adachi et al., ECS Transactions 11(4), 157, 2007).", "limits": "There is no silicon channel, gate metal or fixed charge, and the layer was put at the interface by hand. The potentials have no explicit long-range electrostatics. PET-MAD's energies favour large dipoles more than r²SCAN's do, so it probably exaggerates differences between layers. The slab's free faces can set its gap. The melt's height is fixed by an assumed volume for each oxide, which the added thickness mostly repeats.", "note": "This is one small glass. Its step scatters from glass to glass by 0.6 to 1.2 V, depending on the layer, so only the mean of many is a prediction. A state's shares are as the DFT code divides it among the atoms, and another division would give other shares.", "zero_of_the_shifts": "The blank only adds HfO₂ to HfO₂, which should shift nothing, yet its vacuum step lies 0.26 ± 0.05 V from that of the stack with no layer, for an unknown cause. So the zero of these shifts is unsure by about that much, and those from the blank were mostly more negative than the measured ones.", "threshold_shift_of_all_cells_V": {"mean": -0.676, "standard_error": 0.066, "cells": 127, "mean_from_the_stack_with_no_layer": -0.414}, "r2SCAN": {"vacuum_step_hafnia_less_silica_eV": -1.339, "slab_gap_eV": 4.406, "highest_filled_state_shares": {"O": 0.94, "Si": 0.01, "Hf": 0.03, "Sc": 0.01, "Li": 0.01}, "lowest_empty_state_shares": {"O": 0.41, "Si": 0.0, "Hf": 0.58, "Sc": 0.0, "Li": 0.0}, "threshold_shift_V": -0.351, "largest_force_left_eV_per_angstrom": 0.087, "dopants": {"Li": {"effective_coordination_number": 3.29, "oxygen_bond_angstrom": 2.027, "share_of_its_oxygens_on_Si": 0.43, "share_of_its_oxygens_on_Hf": 0.86}, "Sc": {"effective_coordination_number": 4.27, "oxygen_bond_angstrom": 2.035, "share_of_its_oxygens_on_Si": 0.38, "share_of_its_oxygens_on_Hf": 0.62}}, "Si_O_Si_bridges": 40, "oxygens_on_one_Si": 16, "O_O_bonds": 0}, "structure_from_the_learned_potentials": {"cell_angstrom": [10.5, 10.5, 28.0], "elements": "O O O O O O O O O Si O O Si Si O Si Si Si O O O O O O O Si O O O O O Si O O O O O O O O O O Si Si Si O Si O O O Si O O O Si Si O O Si Si Si O Si O Si Si O O Si O Si Si O Hf O O O O O O O Hf Hf O O O Hf Hf O Hf O O O Hf Hf O Hf O O O Hf O O O O O O Hf O O O O Hf O O Hf O Hf Hf O O O O Hf O Hf O O O O O Hf O Hf Hf O Hf Hf O Hf O Hf O O Sc Li Li O O Sc O O Li O Li Li Li O", "tags": "10010001001010111010110111011000110111100011001000000010111011111011000022212112122111212112221111111212121121222111112212211211122222122122212211111111111111", "positions_angstrom": [[1.954, 1.975, 10.528], [7.977, 2.748, 6.996], [0.426, 9.484, 7.578], [3.392, 1.882, 15.314], [2.584, 2.646, 5.868], [4.185, 0.449, 6.329], [9.515, 9.741, 5.391], [1.359, 5.791, 9.799], [2.039, 4.202, 7.894], [7.746, 1.691, 8.191], [10.105, 9.141, 12.406], [6.371, 1.012, 7.734], [2.896, 1.238, 9.514], [0.568, 9.525, 5.952], [3.63, 3.362, 13.035], [5.367, 5.198, 9.862], [1.507, 5.705, 11.402], [9.56, 9.828, 8.366], [5.853, 10.346, 10.374], [1.297, 8.131, 5.454], [8.478, 6.037, 10.359], [4.442, 1.88, 9.437], [8.597, 4.931, 5.754], [7.76, 8.371, 11.34], [7.235, 2.088, 9.706], [8.372, 0.05, 15.588], [0.085, 3.268, 6.366], [7.63, 6.476, 13.108], [6.036, 6.293, 10.897], [8.351, 9.051, 7.61], [9.152, 0.88, 8.196], [5.559, 10.349, 6.987], [9.723, 4.474, 17.663], [0.499, 6.647, 12.302], [2.138, 6.81, 7.63], [3.216, 10.173, 9.834], [9.613, 9.515, 9.925], [5.694, 1.87, 11.812], [1.059, 4.242, 11.795], [9.245, 4.48, 8.338], [2.243, 1.184, 8.02], [7.773, 6.522, 7.705], [7.5, 6.778, 11.513], [3.572, 7.644, 11.965], [9.147, 3.828, 6.83], [1.614, 5.299, 5.571], [3.282, 0.366, 15.77], [8.038, 7.598, 5.368], [1.598, 0.23, 5.618], [6.657, 4.666, 8.965], [1.607, 3.85, 6.376], [4.051, 5.562, 8.888], [10.165, 6.702, 6.734], [6.602, 9.758, 5.847], [5.798, 1.444, 10.212], [1.216, 6.734, 6.295], [1.088, 8.206, 14.408], [6.301, 3.722, 13.227], [4.651, 9.448, 9.755], [2.69, 1.112, 6.451], [5.041, 3.341, 12.306], [3.046, 6.127, 11.644], [8.892, 9.534, 11.397], [4.439, 8.169, 10.707], [0.829, 8.211, 12.825], [8.066, 5.465, 8.886], [4.859, 4.064, 10.874], [8.293, 0.451, 11.86], [8.619, 6.443, 6.332], [5.19, 9.317, 8.219], [2.451, 5.576, 8.642], [8.099, 9.102, 5.998], [5.576, 3.887, 20.814], [4.107, 7.388, 22.202], [2.811, 2.141, 22.576], [1.948, 5.736, 14.977], [5.253, 9.137, 22.627], [4.171, 5.493, 18.349], [6.967, 5.656, 18.896], [8.106, 3.889, 20.624], [7.409, 2.054, 18.823], [6.693, 5.637, 21.105], [1.442, 2.14, 21.102], [1.692, 2.065, 18.966], [1.907, 3.925, 16.83], [1.698, 9.122, 18.933], [1.444, 9.139, 21.099], [0.458, 5.708, 16.614], [0.004, 2.137, 22.628], [3.169, 0.505, 18.589], [6.687, 3.933, 16.921], [2.812, 9.142, 22.574], [2.81, 5.643, 22.575], [4.106, 0.387, 22.204], [7.996, 4.017, 18.432], [1.083, 3.206, 14.277], [2.883, 3.83, 18.559], [8.048, 1.333, 14.694], [9.581, 0.314, 16.731], [4.186, 2.278, 18.42], [5.648, 8.991, 17.295], [2.856, 7.389, 20.617], [4.23, 7.446, 13.43], [5.251, 5.637, 22.627], [1.975, 0.243, 16.846], [8.061, 5.64, 22.581], [9.599, 9.304, 18.82], [7.693, 2.072, 12.896], [0.326, 3.89, 20.815], [4.282, 7.537, 16.726], [0.327, 7.39, 20.814], [0.005, 9.139, 22.627], [9.357, 7.389, 22.207], [9.685, 5.605, 15.056], [8.582, 9.157, 14.856], [2.865, 3.824, 14.904], [6.787, 7.281, 16.383], [2.974, 7.537, 15.033], [4.105, 3.887, 22.205], [8.107, 0.389, 20.622], [9.743, 7.43, 16.924], [8.063, 2.141, 22.582], [8.108, 7.388, 20.623], [0.373, 9.101, 17.349], [1.675, 5.701, 18.937], [6.694, 2.139, 21.107], [4.533, 0.188, 16.87], [6.877, 9.19, 18.913], [4.578, 5.067, 15.381], [2.856, 0.389, 20.618], [5.578, 0.389, 20.815], [9.359, 0.388, 22.206], [0.328, 0.389, 20.811], [1.442, 5.641, 21.101], [3.026, 7.331, 18.516], [5.253, 2.138, 22.632], [6.694, 9.139, 21.104], [8.208, 0.161, 18.522], [5.58, 7.388, 20.814], [9.356, 3.888, 22.208], [8.062, 9.141, 22.58], [5.64, 5.631, 16.956], [2.854, 3.889, 20.62], [0.004, 5.639, 22.629], [10.357, 4.462, 13.472], [0.926, 2.168, 16.963], [1.973, 2.621, 12.3], [9.063, 3.306, 12.605], [3.338, 9.58, 14.86], [8.421, 7.215, 15.093], [4.234, 9.076, 18.767], [7.134, 10.405, 16.702], [8.516, 7.537, 18.774], [2.228, 8.574, 12.068], [5.94, 5.543, 13.754], [5.738, 2.207, 17.263], [0.682, 3.24, 10.178], [1.757, 7.512, 16.918]]}, "structure_after_r2SCAN": {"cell_angstrom": [10.5, 10.5, 28.0], "elements": "O O O O O O O O O Si O O Si Si O Si Si Si O O O O O O O Si O O O O O Si O O O O O O O O O O Si Si Si O Si O O O Si O O O Si Si O O Si Si Si O Si O Si Si O O Si O Si Si O Hf O O O O O O O Hf Hf O O O Hf Hf O Hf O O O Hf Hf O Hf O O O Hf O O O O O O Hf O O O O Hf O O Hf O Hf Hf O O O O Hf O Hf O O O O O Hf O Hf Hf O Hf Hf O Hf O Hf O O Sc Li Li O O Sc O O Li O Li Li Li O", "tags": "10010001001010111010110111011000110111100011001000000010111011111011000022212112122111212112221111111212121121222111112212211211122222122122212211111111111111", "positions_angstrom": [[1.927, 1.907, 10.528], [7.977, 2.748, 6.996], [0.426, 9.484, 7.578], [3.444, 1.654, 15.182], [2.584, 2.646, 5.868], [4.185, 0.449, 6.329], [9.515, 9.741, 5.391], [1.336, 5.818, 9.773], [2.039, 4.202, 7.894], [7.746, 1.691, 8.191], [10.202, 9.136, 12.396], [6.371, 1.012, 7.734], [2.891, 1.2, 9.515], [0.568, 9.525, 5.952], [3.672, 3.282, 12.978], [5.374, 5.196, 9.857], [1.5, 5.687, 11.364], [9.56, 9.828, 8.366], [5.862, 10.311, 10.377], [1.297, 8.131, 5.454], [8.502, 6.015, 10.356], [4.437, 1.839, 9.456], [8.597, 4.931, 5.754], [7.825, 8.333, 11.376], [7.234, 2.078, 9.706], [8.45, -0.107, 15.518], [0.085, 3.268, 6.366], [7.672, 6.399, 13.091], [6.057, 6.28, 10.905], [8.351, 9.051, 7.61], [9.152, 0.88, 8.196], [5.559, 10.349, 6.987], [9.772, 4.216, 17.588], [0.522, 6.631, 12.286], [2.138, 6.81, 7.63], [3.215, 10.134, 9.834], [9.635, 9.496, 9.92], [5.726, 1.826, 11.808], [1.075, 4.213, 11.743], [9.245, 4.48, 8.338], [2.243, 1.184, 8.02], [7.773, 6.522, 7.705], [7.536, 6.744, 11.51], [3.633, 7.553, 11.962], [9.147, 3.828, 6.83], [1.614, 5.299, 5.571], [3.357, 0.15, 15.681], [8.038, 7.598, 5.368], [1.598, 0.23, 5.618], [6.657, 4.666, 8.965], [1.607, 3.85, 6.376], [4.051, 5.562, 8.888], [10.165, 6.702, 6.734], [6.602, 9.758, 5.847], [5.807, 1.409, 10.207], [1.216, 6.734, 6.295], [1.114, 8.078, 14.453], [6.345, 3.702, 13.2], [4.655, 9.422, 9.755], [2.69, 1.112, 6.451], [5.094, 3.305, 12.278], [3.049, 6.074, 11.592], [8.955, 9.498, 11.407], [4.456, 8.134, 10.699], [0.879, 8.164, 12.862], [8.066, 5.465, 8.886], [4.903, 4.036, 10.854], [8.324, 0.405, 11.85], [8.619, 6.443, 6.332], [5.19, 9.317, 8.219], [2.451, 5.576, 8.642], [8.099, 9.102, 5.998], [5.65, 3.66, 20.723], [4.18, 7.161, 22.11], [2.884, 1.914, 22.485], [1.926, 5.527, 14.883], [5.326, 8.91, 22.536], [4.228, 5.266, 18.268], [7.03, 5.434, 18.803], [8.179, 3.662, 20.533], [7.431, 1.83, 18.742], [6.766, 5.41, 21.013], [1.515, 1.914, 21.01], [1.74, 1.837, 18.875], [1.947, 3.692, 16.751], [1.768, 8.905, 18.832], [1.517, 8.912, 21.008], [0.497, 5.486, 16.562], [0.078, 1.91, 22.537], [3.229, 0.282, 18.496], [6.72, 3.716, 16.833], [2.885, 8.915, 22.482], [2.883, 5.417, 22.484], [4.18, 0.161, 22.113], [8.036, 3.787, 18.34], [1.147, 3.006, 14.151], [2.939, 3.611, 18.473], [8.11, 1.194, 14.649], [9.655, 0.162, 16.662], [4.238, 2.07, 18.342], [5.716, 8.8, 17.211], [2.93, 7.162, 20.525], [4.336, 7.231, 13.389], [5.324, 5.41, 22.535], [2.045, 0.025, 16.746], [8.134, 5.414, 22.489], [9.68, 9.094, 18.711], [7.717, 2.007, 12.891], [0.4, 3.663, 20.723], [4.347, 7.325, 16.677], [0.401, 7.163, 20.722], [0.078, 8.912, 22.536], [9.43, 7.162, 22.115], [9.696, 5.386, 15.027], [8.684, 8.996, 14.8], [2.901, 3.614, 14.846], [6.846, 7.084, 16.311], [3.037, 7.291, 15.002], [4.178, 3.66, 22.113], [8.18, 0.162, 20.531], [9.805, 7.207, 16.865], [8.136, 1.914, 22.49], [8.181, 7.161, 20.531], [0.442, 8.887, 17.235], [1.73, 5.479, 18.849], [6.767, 1.913, 21.015], [4.602, 0.006, 16.796], [6.95, 8.983, 18.821], [4.56, 4.937, 15.326], [2.929, 0.163, 20.527], [5.652, 0.163, 20.723], [9.432, 0.161, 22.114], [0.401, 0.162, 20.719], [1.515, 5.414, 21.009], [3.095, 7.117, 18.438], [5.326, 1.911, 22.54], [6.768, 8.912, 21.013], [8.286, -0.053, 18.437], [5.654, 7.161, 20.722], [9.43, 3.662, 22.117], [8.135, 8.915, 22.488], [5.698, 5.425, 16.88], [2.927, 3.663, 20.529], [0.077, 5.413, 22.538], [10.418, 4.317, 13.438], [0.913, 1.929, 16.966], [1.999, 2.571, 12.271], [9.109, 3.193, 12.542], [3.448, 9.318, 14.835], [8.481, 7.038, 15.034], [4.311, 8.872, 18.69], [7.207, 10.204, 16.617], [8.568, 7.318, 18.658], [2.32, 8.507, 12.172], [5.872, 5.578, 13.656], [5.84, 1.959, 17.258], [0.612, 3.128, 10.237], [1.828, 7.275, 16.848]]}, "run_times": ["melt and quench of 2 cells with the learned potential PET-MAD, 64 runs (158 atoms): 2,094 to 6,253 s each on 4 vCPUs (AMD EPYC, Intel Xeon).", "r²SCAN relaxation, 127 runs (158 atoms): 86 to 1,004 s each on 16 vCPUs (AMD EPYC, Intel Xeon).", "HSE06 single point, 4 runs (158 atoms): 359 to 595 s each on 16 vCPUs (AMD EPYC, Intel Xeon)."]}